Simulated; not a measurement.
{"formula": "Ca5As3F", "space_group": "I4/mcm", "property": "Seebeck coefficient against doping and temperature", "of": {"carriers": "electrons"}, "method": {"name": "Boltzmann equation at a constant relaxation time, on HSE06's bands with spin–orbit coupling, as our own script fitted them to its levels and r²SCAN's", "program": "The DFT code and BoltzTraP2 26.3.1", "known_error": "In our only tests with gaps over 1 eV in r²SCAN, on three oxides and TiCoSb, whose gaps reach 2.2 eV, it fell short of all 14 measured coefficients, typically by a third."}, "notes": ["BoltzTraP2 interpolated the bands from 113 k-points that symmetry leaves distinct, and misses further points near the edges by about 2 meV.", "Each mass is that of one parabolic band with as many electrons and the same conductivity or Seebeck coefficient.", "The values without an axis are for grains of all orientations side by side.", "While one sign of carrier conducts, the coefficient depends on how the relaxation time changes with energy, and not on its length. The second set of values has scattering in proportion to the density of states, which in doped crystals missed measurements by more, nearly always falling short, and sometimes had the wrong sign.", "Doping only moves the Fermi level in the static crystal's bands, which is crude at 10²¹ per cm³. Phonon drag and polarons are left out, and whether the crystal can be so doped or so heated isn't calculated.", "The remaining notes are on the crystal's structure and ground state.", "The gap in r²SCAN is typically 20 to 30% too narrow, by our tests."], "values": {"net_doping_per_cm3": [1e+18, 1e+19, 1e+20, 1e+21], "seebeck_coefficient_microvolt_per_K": {"300 K": [-351, -188, -120, -43], "600 K": [-546, -357, -206, -77], "900 K": [-642, -446, -263, -103]}, "seebeck_coefficient_with_scattering_by_density_of_states_microvolt_per_K": {"300 K": [-264, -87, 9, -21], "600 K": [-389, -197, -49, -35], "900 K": [-480, -285, -114, -42]}, "seebeck_coefficient_by_axis_microvolt_per_K": {"a": {"300 K": [-352, -190, -127, -49], "600 K": [-556, -368, -216, -85], "900 K": [-653, -457, -273, -110]}, "c": {"300 K": [-349, -184, -109, -31], "600 K": [-530, -341, -189, -59], "900 K": [-620, -424, -242, -84]}}, "conductivity_over_relaxation_time_1e18_per_ohm_m_s": {"300 K": [0.094, 0.86, 5.9, 42], "600 K": [0.064, 0.62, 5.3, 40], "900 K": [0.05, 0.5, 4.6, 36]}, "conductivity_over_relaxation_time_by_axis_1e18_per_ohm_m_s": {"a": {"300 K": [0.084, 0.76, 5.5, 44], "600 K": [0.059, 0.58, 5.1, 42], "900 K": [0.049, 0.49, 4.6, 39]}, "c": {"300 K": [0.11, 1.0, 6.7, 39], "600 K": [0.073, 0.7, 5.7, 35], "900 K": [0.052, 0.51, 4.6, 31]}}, "undoped_seebeck_coefficient_microvolt_per_K": {"900 K": -61}, "undoped_seebeck_coefficient_with_scattering_by_density_of_states_microvolt_per_K": {"900 K": -95}, "undoped_seebeck_coefficient_by_axis_microvolt_per_K": {"a": {"900 K": 118}, "c": {"900 K": -713}}, "undoped_conductivity_over_relaxation_time_1e18_per_ohm_m_s": {"900 K": 0.00067}, "undoped_conductivity_over_relaxation_time_by_axis_1e18_per_ohm_m_s": {"a": {"900 K": 0.00079}, "c": {"900 K": 0.00043}}, "undoped_carriers_of_each_sign_per_cm3": {"900 K": 6900000000000000.0}, "fermi_level_above_the_conduction_band_bottom_eV": {"300 K": [-0.03, 0.04, 0.14, 0.33], "600 K": [-0.16, -0.04, 0.1, 0.32], "900 K": [-0.33, -0.15, 0.04, 0.3]}, "conductivity_mass_in_electron_masses": {"300 K": [0.3, 0.33, 0.47, 0.66], "600 K": [0.44, 0.46, 0.53, 0.71], "900 K": [0.56, 0.57, 0.61, 0.78]}, "seebeck_mass_in_electron_masses": {"300 K": [0.33, 0.4, 0.97, 1.5], "600 K": [0.75, 0.8, 1.1, 1.3], "900 K": [1.1, 1.1, 1.2, 1.2]}, "highest_power_factor_over_relaxation_time_1e10_W_per_m_K2_s": {"300 K": 11, "600 K": 30, "900 K": 45}, "doping_at_that_power_factor_per_cm3": {"300 K": 4e+20, "600 K": 4e+20, "900 K": 5e+20}, "seebeck_coefficient_at_that_power_factor_microvolt_per_K": {"300 K": -73, "600 K": -127, "900 K": -155}, "with_a_coefficient_of_at_least_100_microvolt_per_K": {"highest_power_factor_over_relaxation_time_1e10_W_per_m_K2_s": {"300 K": 9.9}, "doping_at_that_power_factor_per_cm3": {"300 K": 2e+20}, "seebeck_coefficient_at_that_power_factor_microvolt_per_K": {"300 K": -101}}, "gap_of_these_bands_eV": 1.43}, "structure": {"cell": {"a": 8.008, "c": 13.416}, "sites": [["Ca", "4c", 0, 0, 0], ["Ca", "16l", 0.1514, 0.6514, 0.137], ["As", "4a", 0, 0, 0.25], ["As", "8h", 0.3437, 0.8437, 0], ["F", "4b", 0, 0.5, 0.25]], "relaxed_in": "r²SCAN", "starting_structure": "a guess, made by putting other elements into another crystal's structure, and relaxing or resizing it with learned potentials"}, "ground_state": {"method": "r²SCAN", "program": "dft", "energy_above_hull_meV_per_atom": 0, "magnetic_order": "none"}, "notes_on_the_results": {"notes": ["The bands are r²SCAN's, corrected by a fit to HSE06's own levels at 46 k-points. Near the edges the fit misses a point that is left out of it by about 12 meV, on average.", "The bands have a gap of 1.43 eV, against a gap of 1.28 eV in r²SCAN with spin–orbit coupling.", "Within 0.3 eV of their bottom, the conduction bands have minima at Γ (one valley), at the zone-boundary point k = (0.5, 0.5, 0) (2 valleys, 0.12 eV higher) and at a point near k = (0, 0, 0.53) (2 valleys, 0.29 eV higher). Here k is in the reciprocal axes of the conventional cell. Valleys with a barrier of under 15 meV between them count as one.", "The undoped values hang on the gap, and the coefficient above all on the assumption that electrons and holes have the same relaxation time. At 900 K they hold only for a perfect crystal, since a real one's defects can outnumber so few carriers. At 300 and 600 K the gap is too wide for the sums to give them.", "The highest power factor is sought among the dopings of 10¹⁷ to 10²¹ per cm³ that give the coefficient the carriers' own sign, and leave the Fermi level within 0.5 eV of the gap. At 300 K its coefficient is under 100 μV/K in size, so the carriers' own conduction of heat would leave a poor thermoelectric."]}, "run_times": {"this_property": ["r²SCAN+SOC single point with band energies, 7 runs (18 atoms, 3×3×3 k-mesh): from 16 s (bands at 9 k-points) to 71 s (bands at 39 k-points) on 16 vCPUs (Intel Xeon), summing to 4.6 min.", "Gaussian-process model of a hybrid's correction to the bands, 4 runs: 1 to 2 s each on 4 vCPUs (AMD EPYC), summing to 7 s.", "HSE06+SOC single point with band energies, 4 runs (18 atoms, 2×2×2 k-mesh, light settings): from 1.9 min (bands at 9 k-points) to 3.8 min (bands at 12 k-points) on 32 vCPUs (Intel Xeon), summing to 9.9 min.", "BoltzTraP2, band interpolation and Boltzmann transport (18 atoms, 11 bands, 113 irreducible k-points): 5 s on 4 vCPUs (AMD EPYC).", "BoltzTraP2, band interpolation and search for valleys (18 atoms, 11 bands, 113 irreducible k-points): 3 s on 4 vCPUs (AMD EPYC).", "Together these used 6.5 vCPU-hours."]}}